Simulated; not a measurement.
{"formula": "Y3SbO7", "space_group": "Cmcm", "property": "core-level shift in X-ray photoemission", "of": {"line": "Y 3d", "reference": "yttrium, in space group 194"}, "method": {"name": "r²SCAN without spin–orbit coupling, with a core electron taken out of one atom in a supercell of 88 atoms, and the valence electrons relaxed (ΔSCF). Our own script subtracts the reference crystal's result", "program": "VASP 6.6.1, with our DFT code and pydefect 0.10.1 for a charged supercell's images", "known_error": "In our tests on 16 lines of oxides with a gap, 11 shifts were 0.4 to 1.5 eV above the measured ones, by 1.1 on average, and the others, which were Ti's and those of the narrow-gap Bi₂O₂Se, were up to 0.8 below them."}, "notes": ["The hole leaves the supercell charged. The screening part includes a correction of +0.50 eV for its periodic images, with the electrons' permittivity of 3.9 that our DFT code gives in r²SCAN.", "Counted from the valence band's top, as the known error's measurements of such crystals are too, a shift tells as much of that top as of the atom's charge. Counted from the Fermi level, as most spectra are, the line would lie higher by up to that top's real distance from the conduction band. The top is r²SCAN's, whose error differs between kinds of state, so a small shift between two crystals with unlike tops may be the functional's.", "The sites of Y are numbered as the structure lists them, and a value without a site is the mean over its atoms.", "A positive shift is a higher binding energy than the reference's. The initial-state part is from the level's depth in the ground state, and the screening part is positive where the hole is screened less well than in the reference. Satellites, vibrations and surfaces are left out.", "The level's depth is from the crystal's own cell, and the screening part from two runs of the supercell with the same settings, with the hole and without. There the hole's atom is a species of its own, and the others may have softer PAW files.", "The reference was calculated at its measured structure.", "The remaining notes are on the crystal's structure and ground state.", "The gap in r²SCAN is typically 20 to 30% too narrow, by our tests."], "caution": "The crystal's structure or ground state is in some doubt; see the notes after the results.", "values": {"binding_energy_from_the_valence_band_top_eV": 155.26, "binding_energy_shift_eV": -0.54, "initial_state_part_eV": -2.97, "screening_part_eV": 2.43, "binding_energy_from_the_valence_band_top_by_site_eV": {"Y1": 155.82, "Y2": 154.98}, "binding_energy_shift_by_site_eV": {"Y1": 0.02, "Y2": -0.82}, "initial_state_part_by_site_eV": {"Y1": -2.33, "Y2": -3.29}, "screening_part_by_site_eV": {"Y1": 2.35, "Y2": 2.46}, "counted_from": "the valence band's top", "reference_counted_from": "the Fermi level"}, "structure": {"cell": {"a": 7.422, "b": 10.495, "c": 7.462}, "sites": [["Y", "4a", 0, 0, 0], ["Y", "8g", 0.2343, 0.2656, 0.25], ["Sb", "4b", 0, 0.5, 0], ["O", "4c", 0, 0.1376, 0.25], ["O", "4c", 0, 0.4322, 0.25], ["O", "4c", 0, 0.8703, 0.25], ["O", "16h", 0.1959, 0.3755, 0.5299]], "relaxed_in": "r²SCAN", "starting_structure": "a calculated one from the Materials Project"}, "ground_state": {"method": "r²SCAN", "program": "our DFT code", "energy_above_hull_meV_per_atom": 0, "magnetic_order": "none"}, "notes_on_the_results": {"notes": ["The remaining notes are on the crystal's structure and ground state.", "Learned potentials relaxed some other structures of this formula and put them higher, and DFT didn't calculate them, so one may still be lower."]}, "run_times": {"this_property": ["Our DFT code, r²SCAN DFPT permittivity and Born charges with their ground state (22 atoms, 36 k-points, further k-points of its own for the field's response): 16 s on 16 vCPUs (Intel Xeon).", "pydefect, image-charge correction: 2 s on 4 vCPUs (AMD EPYC).", "Its runs, timed or not, include those on its reference."]}}